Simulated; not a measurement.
{"formula": "Ni3B", "space_group": "Cmcm", "property": "optical response and colour of a metal", "method": {"name": "r²SCAN", "program": "dft", "known_error": "In our tests on 21 metals, its reflectance near 633 nm missed the measured one by 4 percentage points in the median, but by 19 to 28 in copper, TiN and AuAl₂, and in an earlier test by 38 in VN."}, "notes": ["The spectrum is that of independent particles, without local fields or spin–orbit coupling. The free electrons' damping isn't calculated, but taken as 0.1 eV. The transitions between bands are smeared by 0.1 eV, and their lifetimes, which would smooth peaks and dips, are left out.", "A reflectance is a flat surface's at normal incidence, and the colour is that of its mirror reflection in daylight. They and ε are means over polarisations. The film is free-standing and has that mean ε, and the sunlight is AM1.5G. The sphere is far smaller than the wavelength, and a value for a range is a mean over photon energy. The dip is the lowest clear local minimum from 390 to 750 nm, and its place is only rough.", "The lowest plasmon is taken as the first energy at which ε₁ rises through zero with an ε₂ under 2, or under 5 if that zero is sharp. The strongest peak of energy loss can lie far higher. Over 8 eV ε₁ often grazes zero, so the plasmon can be many eV wide, and another zero could have counted. Its energy hasn't been tested against measurement."], "structure": {"cell": {"a": 2.733, "b": 8.073, "c": 6.629}, "sites": [["Ni", "4c", 0, 0.0755, 0.25], ["Ni", "8f", 0, 0.3613, 0.0644], ["B", "4c", 0, 0.7612, 0.25]], "relaxed_in": "r²SCAN", "starting_structure": "a calculated one from the Alexandria database"}, "values": {"unscreened_plasma_energy_of_free_electrons_eV": 4.54, "least_unscreened_plasma_energy_over_polarisations_eV": 4.32, "polarisation_of_plasmon_and_onset": "none, as they are those of the mean ε", "lowest_plasmon_eV": 19.76, "interband_onset_eV": null, "reflectance_percent": {"450 nm": 43, "550 nm": 56, "633 nm": 63, "650 nm": 64}, "permittivity_at_633_nm": {"ε1": -8.4, "ε2": 14}, "dip_in_reflectance": {"wavelength_nm": 420, "reflectance_percent": 41}, "interband_ε2": {"0.5 eV": 93, "0.75 eV": 65, "1 eV": 46, "1.25 eV": 32, "1.5 eV": 23, "2 eV": 14, "3 eV": 10, "5 eV": 6.4}, "plasmonic_quality_−ε1/ε2_at_633_nm": 0.59, "colour_CIELAB": {"L*": 80, "a*": 1, "b*": 13, "C*": 13}, "sunlight_absorbed_by_an_opaque_piece_percent": 35, "daylight_through_a_10_nm_film_percent": 33, "width_of_hyperbolic_range_eV": 0.0, "absorption_of_a_small_sphere_in_water_um2_per_um3": {"400 to 700 nm": 22, "700 to 1350 nm": 4.3}, "mean_interband_ε2_from_800_to_2500_nm": 49}, "ground_state": {"method": "r²SCAN", "program": "dft", "energy_above_hull_meV_per_atom": 32, "magnetic_order": "none"}, "notes_on_the_results": {"notes": ["The DFT code found the electrons' ground state again for the spectrum, with its own PAW datasets, at the structure that an earlier build had relaxed. The spectrum's ε₁ includes, at each photon energy, the part from the empty bands above those that are summed, and from the atoms' cores where their datasets allow that.", "The free electrons' plasma energy is 4.54 eV (4.3 along a, 4.7 along b and 4.6 along c). The mean ε₁ first rises through zero at 2.86 eV, but with an ε₂ of 9.6 that is too damped to count as a plasmon. The lowest zero that is sharp, or has little loss, is the plasmon at 19.76 eV.", "Up to 8 eV, the mean ε₂ of the transitions between bands has a local peak of 8.1 at 6.2 eV. It is already over 1 at 0.3 eV, the lowest energy that is looked at, so no onset is given. A clear window, in which it stays under 1 just above the plasmon, is looked for only where the plasmon lies under 5 eV.", "At 633 nm, depending on the polarisation, it reflects 65% along a, 64% along b and 59% along c, a contrast of 6 points.", "The absorption of a small sphere of it in water has no strong, clear peak between 0.5 and 5 eV, but rises to 62 μm² per μm³ by 5 eV. The sphere's plasmon needs ε₁ near −3.5 and a small ε₂.", "From 6.15 eV to 8 eV, the highest that is looked at, ε₁ is negative for one polarisation and positive for another, and that is the widest of several such stretches. But to count as hyperbolic it has to be larger in size than ε₂ in both, and no such range is 0.05 eV wide. Within that stretch it comes nearest at 6.52 eV, where ε is 1.6 + 5.7i along a, −2.9 + 7.0i along b and −1.5 + 8.4i along c.", "ε₁ only grazes zero at the plasmon of 19.76 eV, so a small change in ε₁ would remove that crossing. At energies just above the plasmon it stays under 0.01, and it turns negative again at 20.12 eV. Its widest positive stretch after that is from 23.24 eV to the spectrum's end, at 24.00 eV.", "The remaining notes are on the crystal's structure and ground state.", "The crystal lies 32 meV per atom above another structure of this formula, a measured one (COD 8102955) in space group Pnma."]}, "run_times": {"this_property": ["r²SCAN single point with independent-particle optics (8 atoms, 800 k-points, 57 empty bands, k·p interpolation between 400 of the k-points): 52 s on 16 vCPUs (Intel Xeon)."]}}